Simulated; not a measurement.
{"formula": "TlCoAsCl6", "space_group": "P312", "property": "refractive index and optical absorption", "method": {"name": "r²SCAN+U+rVV10 by independent particles, moved to HSE06's gap, without excitons, local fields, phonons or spin–orbit coupling", "program": "dft", "known_error": "We have no test on magnets, and in our tests on 54 other crystals with direct gaps over 1.2 eV, it missed the refractive index measured below the gap by 3% on average."}, "notes": ["In a magnet one shift for all transitions is crude, and those within an ion's own shell, which colour many such crystals, are missing. If p, d or f levels of Tl form a band edge, spin–orbit coupling mixes them, which can brighten a weak or forbidden transition, though not one that parity forbids, and can shrink the spread between polarisations.", "The onsets share the error of HSE06's gap. In our tests on 44 magnetic insulators of 3d metals, HSE06 missed the measured gap, mostly an edge of absorption, by 0.7 eV on average, and was usually too wide.", "Coordinates of k are in the reciprocal axes of the conventional cell.", "The remaining notes are on the crystal's structure and ground state.", "In our tests on five chlorides and bromides, the gap in r²SCAN with a U was up to 1.5 eV too narrow.", "r²SCAN+U+rVV10 can choose the wrong magnetic order, or give one to a crystal that really has none."], "caution": "The crystal's structure or ground state is in some doubt; see the notes after the results.", "structure": {"cell": {"a": 6.386, "c": 7.035}, "sites": [["Tl", "1a", 0, 0, 0], ["Co", "1d", "1/3", "2/3", 0.5], ["As", "1f", "2/3", "1/3", 0.5], ["Cl", "6l", 0.0058, 0.3668, 0.6998]], "relaxed_in": "r²SCAN+U+rVV10 (U = 2.3 eV on Co)", "starting_structure": "a calculated one from the Alexandria database"}, "values": {"refractive_index_at_long_wavelengths": 2.03, "electronic_permittivity": 4.12, "refractive_index_at_589_nm": 2.11, "birefringence_at_long_wavelengths": 0.004, "birefringence_at_589_nm": 0.007, "abbe_number": 17, "onset_of_direct_absorption_at_1_per_μm_eV": 3.62, "onset_above_band_gap_eV": 0.29, "onset_of_direct_absorption_at_10_per_μm_eV": 4.29, "direct_absorption_at_589_nm_per_μm": 0, "efficiency_of_an_ideal_solar_cell_0.5_μm_thick_by_direct_absorption_percent": 0.7}, "ground_state": {"method": "r²SCAN+U+rVV10", "program": "dft", "energy_above_hull_meV_per_atom": 75, "magnetic_order": "ferromagnetic", "kind_of_order_is_decided_in_this_method": false}, "notes_on_the_results": {"notes": ["Every transition is moved up by 0.88 eV, which makes the least direct gap 3.62 eV, as in HSE06. The band gap in HSE06 is 3.32 eV, and without a phonon or the flip of a spin nothing is absorbed between the two.", "The transition across r²SCAN+U+rVV10's least direct gap, at a point near k = (0.29, 0, 0), is weak: its Kane energy 2|p|²/m is 0.22 eV, as a mean over polarisations (0.33 across c and 0.00 along c). The first transition at that point whose mean Kane energy is 1 eV or more lies 1.12 eV higher.", "Some polarisation reaches 1 per μm at 3.62 eV, and at 4.21 eV all of them do, a spread of 0.59 eV. By axis, it is first reached at 3.62 eV across c and 4.10 eV along c. In between, the strongest absorption falls back to 0.25 per μm, at 4.08 eV.", "Up to 11 eV, the mean ε₂, smoothed by 0.1 eV, has peaks of 0.73 at 3.7 eV, 7.1 at 5.0 eV and 6.1 at 6.8 eV.", "The remaining notes are on the crystal's structure and ground state.", "The magnetic order is undecided, since the lowest states are too close to rank with confidence.", "The gap depends on the order: in r²SCAN+U+rVV10 and on the same k-points, another state, with opposed spins and no net moment, has a gap that is 0.06 eV wider."]}, "run_times": {"this_property": ["HSE06 single point with band energies (9 atoms, 48 k-points, bands at 4 k-points, spin-polarised): 61 s on 16 vCPUs (Intel Xeon).", "r²SCAN+U+rVV10 single point with independent-particle optics (9 atoms, 192 k-points, 95 bands, k·p interpolation between the k-points, spin-polarised): 6.7 min on 4 vCPUs (Intel Xeon).", "r²SCAN+U+rVV10 single point with independent-particle optics (9 atoms, 192 k-points, 1 k-point for the optics, 25 empty bands, spin-polarised): 42 s on 16 vCPUs (Intel Xeon).", "Together these used 54 vCPU-minutes."]}}